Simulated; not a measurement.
{"material": "amorphous Al₀.₇Pr₀.₃O₁.₅ on 4H-SiC", "family": "amorphous insulators on GaN and silicon carbide", "design": {"channel": "4H-SiC", "host": "Al", "guest": "Pr", "share": 0.3, "nitrogen": 0}, "what": "one periodic stack of amorphous Al₀.₇Pr₀.₃O₁.₅ and 4H-SiC(0001), with two interfaces", "formula": "Al28Pr12C120H24O72Si120", "method": "Quenched from the melt with the learned potential PET-MAD, and partly relaxed in r²SCAN (our DFT code) with the channel's inner planes held. The barriers use this stack's line-up, HSE06 edges for the channel, and dielectric-dependent PBE0 edges for the vibrating glass. The channel is two mirrored halves, whose backs are capped with hydrogen and face each other across a gap.", "check_against_measurements": {"summary": "Barriers for holes were compared with 18 photoemission values from three groups, mostly of simple oxides on GaN. A change of insulator within one group's values was 0.63 eV off, against 1.03 eV for predicting no change, but among the metal oxides alone it was hardly better than predicting no change. Barriers for electrons failed the same check (1.6 eV off, no better than no change), and oxynitrides, the interface's own dipole and the other properties are unchecked.", "properties": {"barrier for holes": {"bar": "missed, with an error in a change of 0.63 eV, where 0.5 was allowed and predicting no change gives 1.03", "least_change_taken_as_resolved": "0.65 eV"}}, "failed": {"barrier for electrons": "an error in a change of 1.63 eV, against a bar of 0.50 and 1.60 for predicting no change"}}, "known_limit": "Against 12 measured cases on GaN and SiC, ten of this method's conduction edges were within about 0.8 eV, as often high as low. MgO's was about 3 eV too low, and that of an oxide of Al and Ti 1.5 eV too high. So a change in the barrier for electrons between insulators was no better than predicting none. Where our DFT code holds a lanthanide's 4f shell in the core, it uses pslibrary's PAW files with an added f projector. That projector was set by agreement with VASP, so a repeat in VASP isn't wholly independent.", "caveats": ["The learned potential treated Pr as La. DFT has Pr with its 4f shell in the core, so the edges leave out any 4f levels.", "By our own rule, a cell is partly crystallised if its cations' strongest Bragg peak is over half a perfect crystal's. Glassy ones have 0.15 to 0.4 of it, and some lie between.", "The hybrid's gaps of these glasses can miss those of real films by about 2 eV either way. Silica's is 9.9 eV against a measured 8.9 (Afanas'ev and Stesmans, 2000), and MgO's barriers on GaN are 2.3 eV for holes and 0.1 for electrons, against a measured 1.2 and 2.8 (Supardan and colleagues, 2019)."], "against_photoemission": "This very pair wasn't compared. In the check's Al₂O₃ on 4H-SiC, the insulator's conduction edge over the channel's valence edge is 0.82 eV below one group's measured value, and the barrier for holes is 0.71 eV above one group's measured value. This design may miss by another amount.", "quench_ps": 13.8, "partly_crystallised": false, "strongest_bragg_peak_of_the_cations": 0.315, "barriers_ev": {"electrons": 0.999, "holes": 2.262}, "r2scan_gap_at_one_k_point_ev": 3.136, "largest_force_left_ev_angstrom": 0.051, "structure_from_learned_potential": {"lattice_angstrom": [[9.228, 5.328, 0.0], [-9.228, 5.328, 0.0], [0.0, 0.0, 44.227]], "sites_fractional": [["Si", 0.9997, 0.5033, 0.6186], ["Si", 0.1688, 0.8312, 0.62], ["Si", 0.9968, 0.0038, 0.6176], ["Si", 0.1671, 0.3337, 0.6194], ["Si", 0.3323, 0.6675, 0.6202], ["Si", 0.3314, 0.163, 0.622], ["Si", 0.5028, 0.5029, 0.6216], ["Si", 0.6639, 0.8324, 0.6187], ["Si", 0.4984, 0.9957, 0.6186], ["Si", 0.6694, 0.3303, 0.6203], ["Si", 0.8308, 0.6638, 0.6184], ["Si", 0.8331, 0.1679, 0.6192], ["C", 0.1674, 0.6661, 0.6047], ["C", 0.3331, 0.9996, 0.6059], ["C", 0.1684, 0.1675, 0.6053], ["C", 0.3347, 0.5007, 0.6068], ["C", 0.4975, 0.8304, 0.6048], ["C", 0.5001, 0.3326, 0.608], ["C", 0.6664, 0.6666, 0.6051], ["C", 0.8295, 0.0006, 0.6046], ["C", 0.6658, 0.164, 0.6052], ["C", 0.8316, 0.4984, 0.6046], ["C", 0.0001, 0.8343, 0.6065], ["C", 0.9998, 0.3343, 0.6057], ["Si", 0.1671, 0.6667, 0.5624], ["Si", 0.3332, 0.0002, 0.563], ["Si", 0.1677, 0.167, 0.5627], ["Si", 0.3337, 0.5002, 0.5633], ["Si", 0.4992, 0.8326, 0.5624], ["Si", 0.4998, 0.3332, 0.5638], ["Si", 0.6662, 0.6662, 0.5626], ["Si", 0.8322, 0.0002, 0.5622], ["Si", 0.6666, 0.1662, 0.5625], ["Si", 0.8327, 0.4994, 0.5623], ["Si", 0.0002, 0.8335, 0.5629], ["Si", 0.9999, 0.3335, 0.5627], ["C", 0.1667, 0.5, 0.5486], ["C", 0.3333, 0.8333, 0.5486], ["C", 0.1667, 1.0, 0.5486], ["C", 0.3333, 0.3333, 0.5486], ["C", 0.5, 0.6667, 0.5486], ["C", 0.5, 0.1667, 0.5486], ["C", 0.6667, 0.5, 0.5486], ["C", 0.8333, 0.8333, 0.5486], ["C", 0.6667, 1.0, 0.5486], ["C", 0.8333, 0.3333, 0.5486], ["C", 0.0, 0.6667, 0.5486], ["C", 0.0, 0.1667, 0.5486], ["Si", 0.1667, 0.5, 0.5058], ["Si", 0.3333, 0.8333, 0.5058], ["Si", 0.1667, 1.0, 0.5058], ["Si", 0.3333, 0.3333, 0.5058], ["Si", 0.5, 0.6667, 0.5058], ["Si", 0.5, 0.1667, 0.5058], ["Si", 0.6667, 0.5, 0.5058], ["Si", 0.8333, 0.8333, 0.5058], ["Si", 0.6667, 1.0, 0.5058], ["Si", 0.8333, 0.3333, 0.5058], ["Si", 0.0, 0.6667, 0.5058], ["Si", 0.0, 0.1667, 0.5058], ["C", 0.1667, 0.6667, 0.4915], ["C", 0.3333, 0.0, 0.4915], ["C", 0.1667, 0.1667, 0.4915], ["C", 0.3333, 0.5, 0.4915], ["C", 0.5, 0.8333, 0.4915], ["C", 0.5, 0.3333, 0.4915], ["C", 0.6667, 0.6667, 0.4915], ["C", 0.8333, 0.0, 0.4915], ["C", 0.6667, 0.1667, 0.4915], ["C", 0.8333, 0.5, 0.4915], ["C", 0.0, 0.8333, 0.4915], ["C", 0.0, 0.3333, 0.4915], ["Si", 0.1667, 0.6667, 0.4488], ["Si", 0.3333, 0.0, 0.4488], ["Si", 0.1667, 0.1667, 0.4488], ["Si", 0.3333, 0.5, 0.4488], ["Si", 0.5, 0.8333, 0.4488], ["Si", 0.5, 0.3333, 0.4488], ["Si", 0.6667, 0.6667, 0.4488], ["Si", 0.8333, 0.0, 0.4488], ["Si", 0.6667, 0.1667, 0.4488], ["Si", 0.8333, 0.5, 0.4488], ["Si", 0.0, 0.8333, 0.4488], ["Si", 0.0, 0.3333, 0.4488], ["C", 1.0, 0.5, 0.4347], ["C", 0.1667, 0.8333, 0.4347], ["C", 0.0, 0.0, 0.4347], ["C", 0.1667, 0.3333, 0.4347], ["C", 0.3333, 0.6667, 0.4347], ["C", 0.3333, 0.1667, 0.4347], ["C", 0.5, 0.5, 0.4347], ["C", 0.6667, 0.8333, 0.4347], ["C", 0.5, 1.0, 0.4347], ["C", 0.6667, 0.3333, 0.4347], ["C", 0.8333, 0.6667, 0.4347], ["C", 0.8333, 0.1667, 0.4347], ["Si", 1.0, 0.5, 0.3919], ["Si", 0.1667, 0.8333, 0.3919], ["Si", 0.0, 0.0, 0.3919], ["Si", 0.1667, 0.3333, 0.3919], ["Si", 0.3333, 0.6667, 0.3919], ["Si", 0.3333, 0.1667, 0.3919], ["Si", 0.5, 0.5, 0.3919], ["Si", 0.6667, 0.8333, 0.3919], ["Si", 0.5, 1.0, 0.3919], ["Si", 0.6667, 0.3333, 0.3919], ["Si", 0.8333, 0.6667, 0.3919], ["Si", 0.8333, 0.1667, 0.3919], ["C", 0.1667, 0.6667, 0.3776], ["C", 0.3333, 0.0, 0.3776], ["C", 0.1667, 0.1667, 0.3776], ["C", 0.3333, 0.5, 0.3776], ["C", 0.5, 0.8333, 0.3776], ["C", 0.5, 0.3333, 0.3776], ["C", 0.6667, 0.6667, 0.3776], ["C", 0.8333, 0.0, 0.3776], ["C", 0.6667, 0.1667, 0.3776], ["C", 0.8333, 0.5, 0.3776], ["C", 0.0, 0.8333, 0.3776], ["C", 0.0, 0.3333, 0.3776], ["H", 0.1667, 0.6667, 0.3535], ["H", 0.3333, 0.0, 0.3535], ["H", 0.1667, 0.1667, 0.3535], ["H", 0.3333, 0.5, 0.3535], ["H", 0.5, 0.8333, 0.3535], ["H", 0.5, 0.3333, 0.3535], ["H", 0.6667, 0.6667, 0.3535], ["H", 0.8333, 0.0, 0.3535], ["H", 0.6667, 0.1667, 0.3535], ["H", 0.8333, 0.5, 0.3535], ["H", 0.0, 0.8333, 0.3535], ["H", 0.0, 0.3333, 0.3535], ["Si", 0.0006, 0.5007, 0.0018], ["Si", 0.1713, 0.8398, 0.9983], ["Si", 0.9922, 0.9889, 0.9972], ["Si", 0.1613, 0.3308, 0.0012], ["Si", 0.3308, 0.6674, 0.9986], ["Si", 0.3337, 0.1714, 0.0006], ["Si", 0.5017, 0.5047, 0.0003], ["Si", 0.6628, 0.8369, 0.0009], ["Si", 0.5022, 0.0036, 0.0006], ["Si", 0.6711, 0.3374, 0.9983], ["Si", 0.8318, 0.6614, 0.0039], ["Si", 0.8339, 0.1696, 0.0003], ["C", 0.1675, 0.6707, 0.0131], ["C", 0.335, 0.0044, 0.0142], ["C", 0.1613, 0.1619, 0.0128], ["C", 0.3316, 0.5, 0.0136], ["C", 0.4955, 0.8336, 0.0144], ["C", 0.5026, 0.3375, 0.0132], ["C", 0.6663, 0.6699, 0.0149], ["C", 0.8334, 0.0011, 0.0133], ["C", 0.6675, 0.1694, 0.0139], ["C", 0.8334, 0.4969, 0.016], ["C", 0.0015, 0.8321, 0.014], ["C", 0.9994, 0.3343, 0.0155], ["Si", 0.1672, 0.668, 0.0566], ["Si", 0.3335, 0.0006, 0.0569], ["Si", 0.165, 0.165, 0.0564], ["Si", 0.3331, 0.5003, 0.0567], ["Si", 0.4988, 0.8333, 0.057], ["Si", 0.5008, 0.3341, 0.0566], ["Si", 0.6661, 0.6672, 0.0574], ["Si", 0.8339, 0.0003, 0.0565], ["Si", 0.6668, 0.1674, 0.0568], ["Si", 0.8331, 0.4987, 0.0578], ["Si", 0.0012, 0.8339, 0.0569], ["Si", 0.9997, 0.3333, 0.0576], ["C", 0.1667, 0.5, 0.071], ["C", 0.3333, 0.8333, 0.071], ["C", 0.1667, 1.0, 0.071], ["C", 0.3333, 0.3333, 0.071], ["C", 0.5, 0.6667, 0.071], ["C", 0.5, 0.1667, 0.071], ["C", 0.6667, 0.5, 0.071], ["C", 0.8333, 0.8333, 0.071], ["C", 0.6667, 1.0, 0.071], ["C", 0.8333, 0.3333, 0.071], ["C", 0.0, 0.6667, 0.071], ["C", 0.0, 0.1667, 0.071], ["Si", 0.1667, 0.5, 0.1139], ["Si", 0.3333, 0.8333, 0.1139], ["Si", 0.1667, 1.0, 0.1139], ["Si", 0.3333, 0.3333, 0.1139], ["Si", 0.5, 0.6667, 0.1139], ["Si", 0.5, 0.1667, 0.1139], ["Si", 0.6667, 0.5, 0.1139], ["Si", 0.8333, 0.8333, 0.1139], ["Si", 0.6667, 1.0, 0.1139], ["Si", 0.8333, 0.3333, 0.1139], ["Si", 0.0, 0.6667, 0.1139], ["Si", 0.0, 0.1667, 0.1139], ["C", 0.1667, 0.6667, 0.1281], ["C", 0.3333, 0.0, 0.1281], ["C", 0.1667, 0.1667, 0.1281], ["C", 0.3333, 0.5, 0.1281], ["C", 0.5, 0.8333, 0.1281], ["C", 0.5, 0.3333, 0.1281], ["C", 0.6667, 0.6667, 0.1281], ["C", 0.8333, 0.0, 0.1281], ["C", 0.6667, 0.1667, 0.1281], ["C", 0.8333, 0.5, 0.1281], ["C", 0.0, 0.8333, 0.1281], ["C", 0.0, 0.3333, 0.1281], ["Si", 0.1667, 0.6667, 0.1708], ["Si", 0.3333, 0.0, 0.1708], ["Si", 0.1667, 0.1667, 0.1708], ["Si", 0.3333, 0.5, 0.1708], ["Si", 0.5, 0.8333, 0.1708], ["Si", 0.5, 0.3333, 0.1708], ["Si", 0.6667, 0.6667, 0.1708], ["Si", 0.8333, 0.0, 0.1708], ["Si", 0.6667, 0.1667, 0.1708], ["Si", 0.8333, 0.5, 0.1708], ["Si", 0.0, 0.8333, 0.1708], ["Si", 0.0, 0.3333, 0.1708], ["C", 1.0, 0.5, 0.1849], ["C", 0.1667, 0.8333, 0.1849], ["C", 0.0, 0.0, 0.1849], ["C", 0.1667, 0.3333, 0.1849], ["C", 0.3333, 0.6667, 0.1849], ["C", 0.3333, 0.1667, 0.1849], ["C", 0.5, 0.5, 0.1849], ["C", 0.6667, 0.8333, 0.1849], ["C", 0.5, 1.0, 0.1849], ["C", 0.6667, 0.3333, 0.1849], ["C", 0.8333, 0.6667, 0.1849], ["C", 0.8333, 0.1667, 0.1849], ["Si", 1.0, 0.5, 0.2277], ["Si", 0.1667, 0.8333, 0.2277], ["Si", 0.0, 0.0, 0.2277], ["Si", 0.1667, 0.3333, 0.2277], ["Si", 0.3333, 0.6667, 0.2277], ["Si", 0.3333, 0.1667, 0.2277], ["Si", 0.5, 0.5, 0.2277], ["Si", 0.6667, 0.8333, 0.2277], ["Si", 0.5, 1.0, 0.2277], ["Si", 0.6667, 0.3333, 0.2277], ["Si", 0.8333, 0.6667, 0.2277], ["Si", 0.8333, 0.1667, 0.2277], ["C", 0.1667, 0.6667, 0.242], ["C", 0.3333, 0.0, 0.242], ["C", 0.1667, 0.1667, 0.242], ["C", 0.3333, 0.5, 0.242], ["C", 0.5, 0.8333, 0.242], ["C", 0.5, 0.3333, 0.242], ["C", 0.6667, 0.6667, 0.242], ["C", 0.8333, 0.0, 0.242], ["C", 0.6667, 0.1667, 0.242], ["C", 0.8333, 0.5, 0.242], ["C", 0.0, 0.8333, 0.242], ["C", 0.0, 0.3333, 0.242], ["H", 0.1667, 0.6667, 0.2662], ["H", 0.3333, 0.0, 0.2662], ["H", 0.1667, 0.1667, 0.2662], ["H", 0.3333, 0.5, 0.2662], ["H", 0.5, 0.8333, 0.2662], ["H", 0.5, 0.3333, 0.2662], ["H", 0.6667, 0.6667, 0.2662], ["H", 0.8333, 0.0, 0.2662], ["H", 0.6667, 0.1667, 0.2662], ["H", 0.8333, 0.5, 0.2662], ["H", 0.0, 0.8333, 0.2662], ["H", 0.0, 0.3333, 0.2662], ["O", 0.3303, 0.6792, 0.6578], ["Pr", 0.7942, 0.0659, 0.8256], ["O", 0.8383, 0.1729, 0.658], ["Al", 0.174, 0.6672, 0.6822], ["O", 0.4092, 0.4896, 0.7625], ["Al", 0.6406, 0.685, 0.6795], ["O", 0.6436, 0.9116, 0.8821], ["O", 0.7503, 0.9196, 0.7505], ["O", 0.843, 0.1854, 0.9636], ["O", 0.9173, 0.9297, 0.877], ["O", 0.0314, 0.5197, 0.7576], ["O", 0.6466, 0.9952, 0.7005], ["Pr", 0.5055, 0.7451, 0.7676], ["O", 0.8666, 0.3674, 0.9166], ["O", 0.3196, 0.1474, 0.6589], ["O", 0.5047, 0.5199, 0.9627], ["Al", 0.7312, 0.8101, 0.8845], ["Al", 0.6167, 0.3387, 0.7212], ["O", 0.2916, 0.0278, 0.8536], ["O", 0.0643, 0.1555, 0.709], ["O", 0.33, 0.6642, 0.9615], ["Pr", 0.8382, 0.7487, 0.8159], ["O", 0.8558, 0.2366, 0.7344], ["O", 0.1407, 0.4494, 0.9145], ["O", 0.1138, 0.4843, 0.702], ["Pr", 0.7338, 0.3719, 0.8436], ["O", 0.2004, 0.1395, 0.898], ["O", 0.3423, 0.4837, 0.8438], ["Al", 0.9754, 0.3438, 0.8837], ["O", 0.9361, 0.9862, 0.8061], ["O", 0.4189, 0.0837, 0.9108], ["O", 0.51, 0.1703, 0.8146], ["O", 0.6914, 0.3182, 0.6566], ["Pr", 0.1773, 0.8018, 0.7507], ["Pr", 0.6818, 0.1002, 0.918], ["Al", 0.4838, 0.8333, 0.6859], ["O", 0.3373, 0.174, 0.963], ["O", 0.1425, 0.3249, 0.9642], ["O", 0.82, 0.6511, 0.6557], ["Pr", 0.1231, 0.8407, 0.8893], ["O", 0.279, 0.7544, 0.8973], ["Al", 0.8544, 0.4986, 0.9419], ["Pr", 0.0414, 0.9039, 0.6906], ["O", 0.9965, 0.4907, 0.9643], ["O", 0.4876, 0.3422, 0.8734], ["O", 0.0006, 0.5259, 0.6553], ["O", 0.5141, 0.5237, 0.6587], ["Pr", 0.418, 0.7365, 0.8542], ["O", 0.0615, 0.3294, 0.8014], ["Al", 0.5618, 0.6841, 0.9416], ["Pr", 0.3141, 0.3566, 0.9277], ["Al", 0.3804, 0.1547, 0.6962], ["O", 0.6447, 0.8363, 0.9645], ["O", 0.9836, 0.8575, 0.7498], ["Pr", 0.103, 0.1045, 0.7663], ["O", 0.2471, 0.0253, 0.7197], ["O", 0.2456, 0.7012, 0.8182], ["O", 0.5984, 0.8274, 0.8141], ["Al", 0.9573, 0.4057, 0.7885], ["O", 0.7788, 0.2582, 0.7982], ["O", 0.5769, 0.0313, 0.7627], ["O", 0.1555, 0.3243, 0.6564], ["O", 0.6935, 0.3557, 0.9617], ["Al", 0.5055, 0.4839, 0.8486], ["O", 0.7252, 0.7432, 0.9208], ["O", 0.9196, 0.5328, 0.8085], ["O", 0.5984, 0.3356, 0.7613], ["O", 0.5934, 0.4753, 0.8156], ["O", 0.029, 0.6791, 0.7024], ["Al", 0.3645, 0.1587, 0.8814], ["O", 0.6933, 0.6542, 0.7686], ["Al", 0.0291, 0.1128, 0.8866], ["O", 0.8235, 0.6371, 0.9674], ["O", 0.511, 0.6922, 0.705], ["Al", 0.7173, 0.0569, 0.7366], ["Al", 0.3189, 0.0957, 0.8165], ["O", 0.2548, 0.2221, 0.8138], ["Al", 0.0018, 0.1784, 0.6746], ["O", 0.5516, 0.1692, 0.704], ["Al", 0.3555, 0.0291, 0.9479], ["Al", 0.6584, 0.1416, 0.6761], ["Al", 0.5534, 0.4699, 0.7762], ["Al", 0.0709, 0.6264, 0.8327], ["O", 0.0182, 0.7501, 0.8454], ["O", 0.6487, 0.66, 0.86], ["O", 0.0103, 0.4911, 0.8605], ["Al", 0.8005, 0.7888, 0.7422], ["O", 0.3227, 0.7877, 0.7087], ["O", 0.7815, 0.7326, 0.7052], ["O", 0.501, 0.015, 0.9632], ["O", 0.9689, 0.9464, 0.9606], ["O", 0.1963, 0.8689, 0.961], ["Pr", 0.3138, 0.4486, 0.7033], ["Al", 0.6032, 0.1874, 0.7812], ["Al", 0.9946, 0.3306, 0.9423], ["O", 0.4575, 0.339, 0.7099], ["O", 0.4317, 0.6146, 0.9124], ["Al", 0.8776, 0.5521, 0.6789], ["O", 0.2299, 0.9876, 0.7853], ["O", 0.9536, 0.1867, 0.9117], ["Al", 0.1846, 0.3295, 0.8281], ["O", 0.7999, 0.4374, 0.7105], ["O", 0.9842, 0.0238, 0.654], ["O", 0.7847, 0.213, 0.867], ["O", 0.0586, 0.2469, 0.8592], ["Al", 0.8807, 0.7775, 0.9413], ["O", 0.1723, 0.8193, 0.6565], ["Al", 0.2761, 0.631, 0.9229], ["O", 0.6521, 0.8239, 0.6556], ["O", 0.5105, 0.9912, 0.6558], ["O", 0.9317, 0.6678, 0.9189], ["Al", 0.9576, 0.4209, 0.7248]]}, "structure_after_r2scan": {"lattice_angstrom": [[9.228, 5.328, 0.0], [-9.228, 5.328, 0.0], [0.0, 0.0, 44.227]], "sites_fractional": [["Si", 0.9995, 0.5044, 0.6194], ["Si", 0.1701, 0.8319, 0.6203], ["Si", 0.9974, 0.003, 0.6181], ["Si", 0.1676, 0.3332, 0.6196], ["Si", 0.3331, 0.6669, 0.6201], ["Si", 0.3324, 0.163, 0.6221], ["Si", 0.5028, 0.5019, 0.6212], ["Si", 0.6644, 0.832, 0.6185], ["Si", 0.4998, 0.9954, 0.6187], ["Si", 0.6681, 0.3277, 0.6203], ["Si", 0.8304, 0.663, 0.6182], ["Si", 0.8346, 0.1682, 0.6192], ["C", 0.1678, 0.6661, 0.605], ["C", 0.3344, 0.9998, 0.606], ["C", 0.1687, 0.1668, 0.6056], ["C", 0.3346, 0.5, 0.6067], ["C", 0.4981, 0.8301, 0.6047], ["C", 0.5001, 0.3321, 0.6078], ["C", 0.6666, 0.6664, 0.6049], ["C", 0.8305, 0.0002, 0.6048], ["C", 0.6666, 0.1629, 0.6049], ["C", 0.8312, 0.4973, 0.6049], ["C", 0.0005, 0.8337, 0.6067], ["C", 0.0009, 0.3356, 0.6061], ["Si", 0.1671, 0.6666, 0.5627], ["Si", 0.3335, 0.0001, 0.5631], ["Si", 0.1678, 0.1669, 0.5629], ["Si", 0.3336, 0.5, 0.5633], ["Si", 0.4993, 0.8325, 0.5624], ["Si", 0.4998, 0.333, 0.5638], ["Si", 0.6663, 0.6662, 0.5625], ["Si", 0.8323, 0.0001, 0.5624], ["Si", 0.6668, 0.1658, 0.5626], ["Si", 0.8326, 0.4991, 0.5626], ["Si", 0.0004, 0.8335, 0.5631], ["Si", 0.0, 0.3339, 0.563], ["C", 0.1667, 0.5, 0.5486], ["C", 0.3333, 0.8333, 0.5486], ["C", 0.1667, 1.0, 0.5486], ["C", 0.3333, 0.3333, 0.5486], ["C", 0.5, 0.6667, 0.5486], ["C", 0.5, 0.1667, 0.5486], ["C", 0.6667, 0.5, 0.5486], ["C", 0.8333, 0.8333, 0.5486], ["C", 0.6667, 1.0, 0.5486], ["C", 0.8333, 0.3333, 0.5486], ["C", 0.0, 0.6667, 0.5486], ["C", 0.0, 0.1667, 0.5486], ["Si", 0.1667, 0.5, 0.5058], ["Si", 0.3333, 0.8333, 0.5058], ["Si", 0.1667, 1.0, 0.5058], ["Si", 0.3333, 0.3333, 0.5058], ["Si", 0.5, 0.6667, 0.5058], ["Si", 0.5, 0.1667, 0.5058], ["Si", 0.6667, 0.5, 0.5058], ["Si", 0.8333, 0.8333, 0.5058], ["Si", 0.6667, 1.0, 0.5058], ["Si", 0.8333, 0.3333, 0.5058], ["Si", 0.0, 0.6667, 0.5058], ["Si", 0.0, 0.1667, 0.5058], ["C", 0.1667, 0.6667, 0.4915], ["C", 0.3333, 0.0, 0.4915], ["C", 0.1667, 0.1667, 0.4915], ["C", 0.3333, 0.5, 0.4915], ["C", 0.5, 0.8333, 0.4915], ["C", 0.5, 0.3333, 0.4915], ["C", 0.6667, 0.6667, 0.4915], ["C", 0.8333, 0.0, 0.4915], ["C", 0.6667, 0.1667, 0.4915], ["C", 0.8333, 0.5, 0.4915], ["C", 0.0, 0.8333, 0.4915], ["C", 0.0, 0.3333, 0.4915], ["Si", 0.1667, 0.6667, 0.4488], ["Si", 0.3333, 0.0, 0.4488], ["Si", 0.1667, 0.1667, 0.4488], ["Si", 0.3333, 0.5, 0.4488], ["Si", 0.5, 0.8333, 0.4488], ["Si", 0.5, 0.3333, 0.4488], ["Si", 0.6667, 0.6667, 0.4488], ["Si", 0.8333, 0.0, 0.4488], ["Si", 0.6667, 0.1667, 0.4488], ["Si", 0.8333, 0.5, 0.4488], ["Si", 0.0, 0.8333, 0.4488], ["Si", 0.0, 0.3333, 0.4488], ["C", 1.0, 0.5, 0.4347], ["C", 0.1667, 0.8333, 0.4347], ["C", 0.0, 0.0, 0.4347], ["C", 0.1667, 0.3333, 0.4347], ["C", 0.3333, 0.6667, 0.4347], ["C", 0.3333, 0.1667, 0.4347], ["C", 0.5, 0.5, 0.4347], ["C", 0.6667, 0.8333, 0.4347], ["C", 0.5, 1.0, 0.4347], ["C", 0.6667, 0.3333, 0.4347], ["C", 0.8333, 0.6667, 0.4347], ["C", 0.8333, 0.1667, 0.4347], ["Si", 1.0, 0.5, 0.3919], ["Si", 0.1667, 0.8333, 0.3919], ["Si", 0.0, 0.0, 0.3919], ["Si", 0.1667, 0.3333, 0.3919], ["Si", 0.3333, 0.6667, 0.3919], ["Si", 0.3333, 0.1667, 0.3919], ["Si", 0.5, 0.5, 0.3919], ["Si", 0.6667, 0.8333, 0.3919], ["Si", 0.5, 1.0, 0.3919], ["Si", 0.6667, 0.3333, 0.3919], ["Si", 0.8333, 0.6667, 0.3919], ["Si", 0.8333, 0.1667, 0.3919], ["C", 0.1667, 0.6667, 0.3776], ["C", 0.3333, 0.0, 0.3776], ["C", 0.1667, 0.1667, 0.3776], ["C", 0.3333, 0.5, 0.3776], ["C", 0.5, 0.8333, 0.3776], ["C", 0.5, 0.3333, 0.3776], ["C", 0.6667, 0.6667, 0.3776], ["C", 0.8333, 0.0, 0.3776], ["C", 0.6667, 0.1667, 0.3776], ["C", 0.8333, 0.5, 0.3776], ["C", 0.0, 0.8333, 0.3776], ["C", 0.0, 0.3333, 0.3776], ["H", 0.1667, 0.6667, 0.3535], ["H", 0.3333, 0.0, 0.3535], ["H", 0.1667, 0.1667, 0.3535], ["H", 0.3333, 0.5, 0.3535], ["H", 0.5, 0.8333, 0.3535], ["H", 0.5, 0.3333, 0.3535], ["H", 0.6667, 0.6667, 0.3535], ["H", 0.8333, 0.0, 0.3535], ["H", 0.6667, 0.1667, 0.3535], ["H", 0.8333, 0.5, 0.3535], ["H", 0.0, 0.8333, 0.3535], ["H", 0.0, 0.3333, 0.3535], ["Si", 0.0006, 0.5001, 0.0017], ["Si", 0.1712, 0.8392, 0.9983], ["Si", 0.9921, 0.9882, 0.9971], ["Si", 0.161, 0.3299, 0.0012], ["Si", 0.3304, 0.6665, 0.9983], ["Si", 0.3336, 0.171, 0.0004], ["Si", 0.5014, 0.5032, 0.0003], ["Si", 0.6624, 0.8357, 0.0004], ["Si", 0.5027, 0.0032, 0.0004], ["Si", 0.6711, 0.3371, 0.9981], ["Si", 0.8321, 0.6611, 0.0036], ["Si", 0.8335, 0.1685, 1.0], ["C", 0.1673, 0.6699, 0.013], ["C", 0.3354, 0.0041, 0.0141], ["C", 0.1615, 0.1615, 0.0128], ["C", 0.3315, 0.4994, 0.0134], ["C", 0.4957, 0.8331, 0.0141], ["C", 0.5023, 0.3365, 0.0132], ["C", 0.6665, 0.6692, 0.0146], ["C", 0.8329, 0.0001, 0.0131], ["C", 0.6676, 0.1689, 0.0138], ["C", 0.8337, 0.4969, 0.0159], ["C", 0.0014, 0.8315, 0.014], ["C", 0.999, 0.3334, 0.0154], ["Si", 0.1671, 0.6678, 0.0564], ["Si", 0.3336, 0.0005, 0.0568], ["Si", 0.1649, 0.1648, 0.0563], ["Si", 0.3329, 0.5001, 0.0566], ["Si", 0.4987, 0.8331, 0.0568], ["Si", 0.5008, 0.3339, 0.0565], ["Si", 0.6662, 0.6672, 0.0572], ["Si", 0.8336, 0.0, 0.0563], ["Si", 0.6669, 0.1674, 0.0566], ["Si", 0.8332, 0.4986, 0.0577], ["Si", 0.0011, 0.8336, 0.0567], ["Si", 0.9995, 0.3331, 0.0574], ["C", 0.1667, 0.5, 0.071], ["C", 0.3333, 0.8333, 0.071], ["C", 0.1667, 1.0, 0.071], ["C", 0.3333, 0.3333, 0.071], ["C", 0.5, 0.6667, 0.071], ["C", 0.5, 0.1667, 0.071], ["C", 0.6667, 0.5, 0.071], ["C", 0.8333, 0.8333, 0.071], ["C", 0.6667, 1.0, 0.071], ["C", 0.8333, 0.3333, 0.071], ["C", 0.0, 0.6667, 0.071], ["C", 0.0, 0.1667, 0.071], ["Si", 0.1667, 0.5, 0.1139], ["Si", 0.3333, 0.8333, 0.1139], ["Si", 0.1667, 1.0, 0.1139], ["Si", 0.3333, 0.3333, 0.1139], ["Si", 0.5, 0.6667, 0.1139], ["Si", 0.5, 0.1667, 0.1139], ["Si", 0.6667, 0.5, 0.1139], ["Si", 0.8333, 0.8333, 0.1139], ["Si", 0.6667, 1.0, 0.1139], ["Si", 0.8333, 0.3333, 0.1139], ["Si", 0.0, 0.6667, 0.1139], ["Si", 0.0, 0.1667, 0.1139], ["C", 0.1667, 0.6667, 0.1281], ["C", 0.3333, 0.0, 0.1281], ["C", 0.1667, 0.1667, 0.1281], ["C", 0.3333, 0.5, 0.1281], ["C", 0.5, 0.8333, 0.1281], ["C", 0.5, 0.3333, 0.1281], ["C", 0.6667, 0.6667, 0.1281], ["C", 0.8333, 0.0, 0.1281], ["C", 0.6667, 0.1667, 0.1281], ["C", 0.8333, 0.5, 0.1281], ["C", 0.0, 0.8333, 0.1281], ["C", 0.0, 0.3333, 0.1281], ["Si", 0.1667, 0.6667, 0.1708], ["Si", 0.3333, 0.0, 0.1708], ["Si", 0.1667, 0.1667, 0.1708], ["Si", 0.3333, 0.5, 0.1708], ["Si", 0.5, 0.8333, 0.1708], ["Si", 0.5, 0.3333, 0.1708], ["Si", 0.6667, 0.6667, 0.1708], ["Si", 0.8333, 0.0, 0.1708], ["Si", 0.6667, 0.1667, 0.1708], ["Si", 0.8333, 0.5, 0.1708], ["Si", 0.0, 0.8333, 0.1708], ["Si", 0.0, 0.3333, 0.1708], ["C", 1.0, 0.5, 0.1849], ["C", 0.1667, 0.8333, 0.1849], ["C", 0.0, 0.0, 0.1849], ["C", 0.1667, 0.3333, 0.1849], ["C", 0.3333, 0.6667, 0.1849], ["C", 0.3333, 0.1667, 0.1849], ["C", 0.5, 0.5, 0.1849], ["C", 0.6667, 0.8333, 0.1849], ["C", 0.5, 1.0, 0.1849], ["C", 0.6667, 0.3333, 0.1849], ["C", 0.8333, 0.6667, 0.1849], ["C", 0.8333, 0.1667, 0.1849], ["Si", 1.0, 0.5, 0.2277], ["Si", 0.1667, 0.8333, 0.2277], ["Si", 0.0, 0.0, 0.2277], ["Si", 0.1667, 0.3333, 0.2277], ["Si", 0.3333, 0.6667, 0.2277], ["Si", 0.3333, 0.1667, 0.2277], ["Si", 0.5, 0.5, 0.2277], ["Si", 0.6667, 0.8333, 0.2277], ["Si", 0.5, 1.0, 0.2277], ["Si", 0.6667, 0.3333, 0.2277], ["Si", 0.8333, 0.6667, 0.2277], ["Si", 0.8333, 0.1667, 0.2277], ["C", 0.1667, 0.6667, 0.242], ["C", 0.3333, 0.0, 0.242], ["C", 0.1667, 0.1667, 0.242], ["C", 0.3333, 0.5, 0.242], ["C", 0.5, 0.8333, 0.242], ["C", 0.5, 0.3333, 0.242], ["C", 0.6667, 0.6667, 0.242], ["C", 0.8333, 0.0, 0.242], ["C", 0.6667, 0.1667, 0.242], ["C", 0.8333, 0.5, 0.242], ["C", 0.0, 0.8333, 0.242], ["C", 0.0, 0.3333, 0.242], ["H", 0.1667, 0.6667, 0.2662], ["H", 0.3333, 0.0, 0.2662], ["H", 0.1667, 0.1667, 0.2662], ["H", 0.3333, 0.5, 0.2662], ["H", 0.5, 0.8333, 0.2662], ["H", 0.5, 0.3333, 0.2662], ["H", 0.6667, 0.6667, 0.2662], ["H", 0.8333, 0.0, 0.2662], ["H", 0.6667, 0.1667, 0.2662], ["H", 0.8333, 0.5, 0.2662], ["H", 0.0, 0.8333, 0.2662], ["H", 0.0, 0.3333, 0.2662], ["O", 0.3339, 0.6785, 0.6578], ["Pr", 0.7909, 0.062, 0.8257], ["O", 0.8423, 0.174, 0.658], ["Al", 0.1846, 0.6723, 0.6827], ["O", 0.4185, 0.4918, 0.7606], ["Al", 0.6544, 0.6835, 0.6783], ["O", 0.6447, 0.9081, 0.8824], ["O", 0.7612, 0.9204, 0.7489], ["O", 0.8426, 0.1833, 0.9632], ["O", 0.9208, 0.9259, 0.8785], ["O", 0.0392, 0.525, 0.7574], ["O", 0.6571, 0.9974, 0.7001], ["Pr", 0.5193, 0.748, 0.7654], ["O", 0.8659, 0.3645, 0.9167], ["O", 0.3218, 0.1476, 0.6592], ["O", 0.5034, 0.5163, 0.9627], ["Al", 0.733, 0.8072, 0.885], ["Al", 0.6288, 0.3436, 0.7207], ["O", 0.2968, 0.03, 0.8532], ["O", 0.0691, 0.1555, 0.7096], ["O", 0.3286, 0.6625, 0.9611], ["Pr", 0.8323, 0.7438, 0.8167], ["O", 0.8626, 0.2422, 0.7349], ["O", 0.1411, 0.4453, 0.9143], ["O", 0.1238, 0.4899, 0.7018], ["Pr", 0.7342, 0.3671, 0.8418], ["O", 0.2054, 0.1441, 0.8973], ["O", 0.3434, 0.4781, 0.8444], ["Al", 0.9676, 0.3359, 0.8834], ["O", 0.9343, 0.9823, 0.8058], ["O", 0.4163, 0.0777, 0.9106], ["O", 0.5168, 0.1722, 0.8136], ["O", 0.682, 0.3061, 0.6562], ["Pr", 0.1869, 0.8051, 0.7505], ["Pr", 0.6824, 0.0973, 0.9184], ["Al", 0.4974, 0.8332, 0.6852], ["O", 0.3376, 0.1742, 0.9627], ["O", 0.1413, 0.3222, 0.9641], ["O", 0.815, 0.6506, 0.6557], ["Pr", 0.1286, 0.842, 0.8885], ["O", 0.2789, 0.7483, 0.896], ["Al", 0.8562, 0.4985, 0.9418], ["Pr", 0.0588, 0.9183, 0.6913], ["O", 0.9965, 0.4886, 0.9642], ["O", 0.497, 0.3413, 0.8727], ["O", 0.0007, 0.5332, 0.656], ["O", 0.5146, 0.5234, 0.6582], ["Pr", 0.4197, 0.7286, 0.8539], ["O", 0.0691, 0.3294, 0.7997], ["Al", 0.5628, 0.6796, 0.9413], ["Pr", 0.3121, 0.3546, 0.9285], ["Al", 0.393, 0.1596, 0.696], ["O", 0.6434, 0.8329, 0.9639], ["O", 0.9957, 0.8615, 0.7485], ["Pr", 0.1071, 0.103, 0.7673], ["O", 0.2615, 0.0318, 0.7199], ["O", 0.244, 0.699, 0.82], ["O", 0.6015, 0.8261, 0.814], ["Al", 0.963, 0.4059, 0.7878], ["O", 0.7846, 0.2559, 0.7981], ["O", 0.5881, 0.0309, 0.7624], ["O", 0.1583, 0.3238, 0.6567], ["O", 0.6932, 0.3566, 0.9614], ["Al", 0.509, 0.4814, 0.8485], ["O", 0.7257, 0.7359, 0.9209], ["O", 0.9202, 0.5309, 0.8076], ["O", 0.6092, 0.3389, 0.7608], ["O", 0.5968, 0.4779, 0.8149], ["O", 0.0445, 0.6918, 0.7035], ["Al", 0.3696, 0.1594, 0.8812], ["O", 0.7027, 0.656, 0.768], ["Al", 0.0306, 0.1114, 0.8863], ["O", 0.8261, 0.6371, 0.9671], ["O", 0.5253, 0.6927, 0.7046], ["Al", 0.7283, 0.0598, 0.736], ["Al", 0.3256, 0.0974, 0.8162], ["O", 0.2583, 0.2215, 0.813], ["Al", 0.0051, 0.1785, 0.6751], ["O", 0.562, 0.171, 0.7049], ["Al", 0.3561, 0.0285, 0.948], ["Al", 0.6618, 0.1409, 0.6759], ["Al", 0.5604, 0.4713, 0.7754], ["Al", 0.0672, 0.6215, 0.8331], ["O", 0.0122, 0.7427, 0.846], ["O", 0.651, 0.659, 0.8597], ["O", 0.0012, 0.4797, 0.8594], ["Al", 0.8121, 0.7892, 0.7416], ["O", 0.3368, 0.7884, 0.7092], ["O", 0.795, 0.7304, 0.7047], ["O", 0.5025, 0.0157, 0.963], ["O", 0.9697, 0.9456, 0.9606], ["O", 0.1973, 0.8692, 0.9611], ["Pr", 0.3269, 0.454, 0.7011], ["Al", 0.61, 0.1869, 0.7803], ["Al", 0.9944, 0.3291, 0.9421], ["O", 0.4704, 0.3439, 0.7089], ["O", 0.4317, 0.6096, 0.9122], ["Al", 0.8908, 0.5736, 0.6807], ["O", 0.2386, 0.9898, 0.785], ["O", 0.9522, 0.1837, 0.9111], ["Al", 0.185, 0.3258, 0.8277], ["O", 0.8116, 0.4448, 0.7098], ["O", 0.9863, 0.0232, 0.6546], ["O", 0.7775, 0.2061, 0.8676], ["O", 0.0532, 0.2393, 0.8579], ["Al", 0.8848, 0.7775, 0.9411], ["O", 0.176, 0.8232, 0.6569], ["Al", 0.2762, 0.6277, 0.9224], ["O", 0.6521, 0.8212, 0.6556], ["O", 0.5145, 0.9891, 0.6558], ["O", 0.9405, 0.6708, 0.9191], ["Al", 0.9678, 0.4256, 0.7244]]}, "definitions": "The barrier for holes is the channel's valence edge less the insulator's, and that for electrons is the insulator's conduction edge less the channel's. By our own rule, the glass's valence edge passes over one filled level for every 20 anions, which in oxides usually puts it 0.2 to 0.7 eV under the highest, and with nitrogen can put it further. Its conduction edge passes over up to as many empty levels that are spread over fewer than ten atoms.", "run_times": ["r²SCAN and HSE06 on the channel's crystal in our DFT code (8 atoms): 8 s on 16 vCPUs (Intel Xeon).", "melt, quench and vibrations of the glass with PET-MAD, 6 runs (110 atoms): 1,862 to 3,387 s each on 4 vCPUs (AMD EPYC).", "r²SCAN relaxation of the glass in our DFT code, 6 runs (110 atoms): 155 to 462 s each on 16 vCPUs (AMD EPYC, Intel Xeon).", "levels of the glass in our DFT code, once with HSE06 and twice with dielectric-dependent PBE0, 6 runs (110 atoms): 169 to 486 s each on 16 vCPUs (AMD EPYC, Intel Xeon).", "melt and quench of the insulator on the channel with PET-MAD, 10 runs (280 atoms): 655 to 1,604 s each on 16 vCPUs (AMD EPYC, Intel Xeon).", "r²SCAN relaxation of the stack in our DFT code, 10 runs (376 atoms): 203 to 529 s each on 16 vCPUs (Intel Xeon)."]}